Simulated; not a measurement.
{"formula": "PbWO4", "space_group": "I4_1/a", "property": "relaxed structure and ground state", "method": {"name": "B3LYP", "program": "dft", "in_general": "The crystal is relaxed with density functional theory in a plane-wave PAW code, using B3LYP, a hybrid functional that was fitted to molecules, with a fifth of exact exchange, with spin. DFT starts from a learned potential's guess (PET-MAD or PET-OMat) where that lies near the starting structure, and from the starting structure too where the guess goes far. A few collinear magnetic orders are tried wherever a moment survives, and the relaxation keeps the starting symmetry unless such an order lowers it. All this is at 0 K, for perfectly ordered crystals, without zero-point energy, spin–orbit coupling, a Hubbard U or long-range dispersion forces. Here r²SCAN relaxes each crystal first and searches its magnetic orders. B3LYP then relaxes it again on a coarser k-mesh, and its energy is corrected to the usual mesh by the change that r²SCAN shows between the two. In HSE06, where we tested it, that leaves an error of about 2 meV per atom in an insulator, and up to 20 in a metal. Where both functionals give a crystal no moments and a gap of over 0.15 eV, and r²SCAN shows that the coarser mesh displaces its structure, that is corrected in the same way.", "caveats": ["Spin–orbit coupling, which is left out, may narrow this gap. In our tests on 186 insulators with lead, pooled over methods from PBE and r²SCAN to hybrids and G₀W₀, it took 0.3 eV off the gap in the median, and up to 1.4."]}, "values": {"volume_Å3_per_atom": 15.82, "density_g_per_cm3": 7.96, "formation_energy_eV_per_atom": -2.105, "band_gap_eV": 5.05, "least_direct_gap_eV": 5.14, "magnetic_order": "none"}, "structure": {"origin_choice": 2, "cell": {"a": 5.559, "c": 12.289}, "sites": [["Pb", "4a", 0, 0.25, 0.125], ["W", "4b", 0, 0.25, 0.625], ["O", "16f", 0.1351, 0.0181, 0.7055]], "relaxed_in": "B3LYP", "starting_structure": "a measured one from the Crystallography Open Database", "before_relaxation": {"space_group": "I4_1/a", "origin_choice": 2, "cell": {"a": 5.432, "c": 12.048}, "sites": [["Pb", "4a", 0, 0.25, 0.125], ["W", "4b", 0, 0.25, 0.625], ["O", "16f", 0.1416, 0.0158, 0.7092]]}}, "measured": ["Measured at 290 K: a = 5.432 Å and c = 12.048 Å (Chipaux et al., Journal of Alloys and Compounds, 2001; COD 9009813). The relaxed volume is 6.8% larger. In the measured cell, the relaxed fractional coordinates put every atom within 0.06 Å of its measured place."], "notes_on_the_results": {"notes": ["Relaxed PbWO₄: space group I4_1/a, 12 atoms in the primitive cell, 15.82 Å³ per atom, 7.96 g/cm³", "Neighbours: Pb has 8 O (4 at 2.67 and 4 at 2.70 Å) [PbO₈ triangular dodecahedron]. W has 4 O at 1.79 Å [WO₄ tetrahedron]. O has 1 W at 1.79 Å and 2 Pb at 2.67 and 2.70 Å. The shortest Pb–W distance is 3.93 Å.", "Formation energy: −2.105 eV per atom, from fcc Pb (space group Fm-3m), bcc W (space group Im-3m) and O₂ molecules.", "Magnetism: no moments.", "r²SCAN had relaxed the crystal to 15.06 Å³ per atom.", "Band gap (B3LYP): 5.05 eV, indirect, from a point near k = (0.33, 0.39, 0) to a point near k = (0.47, 0.02, 0). The least direct gap is 5.14 eV, at a point near k = (0.47, 0.02, 0). Spin–orbit coupling, which is left out, may narrow this gap. In our tests on 186 insulators with lead, pooled over methods from PBE and r²SCAN to hybrids and G₀W₀, it took 0.3 eV off the gap in the median, and up to 1.4. On this structure r²SCAN's gap is 3.88 eV, and its least direct gap is 3.96 eV. Here k is in the reciprocal axes of the conventional cell."]}, "run_times": {"this_calculation": ["r²SCAN single point, 3 runs (12 atoms): from 6 s (16 k-points) to 41 s (75 k-points, spin-polarised) on 4 vCPUs (Intel Xeon), summing to 66 s.", "r²SCAN relaxation (12 atoms, 75 k-points, 6 steps): 65 s on 4 vCPUs (Intel Xeon).", "r²SCAN relaxation (12 atoms, 200 k-points, 2 steps): 13 s on 16 vCPUs (Intel Xeon).", "B3LYP relaxation (12 atoms, 16 k-points, 7 steps): 2.7 min on 16 vCPUs (Intel Xeon).", "r²SCAN single point with band energies, 2 runs (12 atoms, 4×4×4 k-mesh): 7 s (bands at 21 k-points) and 9 s (bands at 51 k-points) on 4 vCPUs (Intel Xeon).", "B3LYP single point with band energies (12 atoms, 32 k-points, bands at 2 k-points): 77 s on 16 vCPUs (Intel Xeon).", "Together these used 78 vCPU-minutes."]}}